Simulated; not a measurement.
{"property": "core-level binding energies and their shifts (XPS)", "surface": "bare Ir(111)", "species": "What this step leaves on the surface.", "step": "Dissociative adsorption, on bare Ir(111): AlMe₂(OiPr) monomer dissociates at its bond to Me", "equation": "AlMe₂(OiPr) → AlMe(OiPr)* + Me*", "notation": "A star marks what is bound to the surface. Me is methyl and OiPr is isopropoxo. AlMe₂(OiPr) arrives as a monomer. Such compounds can form dimers or chains, and the energies leave out what it takes to part those.", "molecules": ["AlMe₂(OiPr), isopropoxodimethylaluminium (DMAI)"], "structure_from": "r²SCAN+rVV10 in our DFT code relaxed it, after a search with a learned potential. In that functional the step's energy is -3.09 eV, where a negative one is downhill. That doesn't show that the step occurs, and the product may have lower forms.", "series": ["Core levels after a step on several surfaces: AlMe₂(OiPr) monomer dissociates at its bond to Me, changing the surface", "Core levels after a step on bare Ir(111): a precursor of Al dissociates at its bond to Me, changing the rest of the precursor"], "slab": "The slab was cut from the bulk crystal, with 4 atomic layers. The lowest 2 are held at the bulk's places. Here its cell has 64 Ir, Al, 5 C, 13 H and O in all, on 1.02 nm², which makes 0.98 of the added species per nm².", "definition": "A binding energy is the energy that takes one electron out of that atom's core shell, with the other electrons relaxed and the nuclei held, as in the main line of an X-ray photoelectron spectrum (XPS). It counts from the Fermi level. For a shift from a gas, the clean face's work function is added. A shift is this line less the other, so that a positive one is a higher binding energy. Its initial-state part is the change in the depth of the shell's Kohn–Sham level without a hole, and its final-state part is the rest, which is negative where the hole is better screened. Satellites, multiplets and vibrations are left out.", "method": "Plane-wave PAW DFT in VASP 6.6.1, in r²SCAN, RPBE and PBEsol, all on that one structure, with a cutoff of 450 eV, real-space projectors, Gaussian smearing of 0.15 eV, a shifted 3×3 mesh, and the Coulomb kernel cut off across the vacuum. The PAW files are Ir, Al_GW, C, H and O. Each energy is the difference of two self-consistent total energies, with and without the hole (ΔSCF). The hole is spherical and has no spin, and the rest of the core is frozen. The runs have no spin. The electron goes to the Fermi level. Our own classical correction, for a charge and its mirror image with the calculated dipole, takes out the repulsion of the hole's periodic images. Charges are Bader's, from critic2, and count the hole's own. They're only a rough guide to a shift, since a hole makes its atom's basin swell, and the border between two atoms of one element moves easily. So a species' gain of Bader electrons overstates what the hole draws from the slab, most of all where its atom is bonded to the surface. A bond here is a distance within about 0.4 Å of the sum of two covalent radii. For H that is 0.3 Å, so a line's fragment may be named without an H that bridges to the surface.", "scale": "The calculation gives only differences, so each functional is made to match one measured line of each element, which no shift depends on: Al 2p3/2 at 72.7 eV from the Fermi level in aluminium (as given by Preobrajenski et al., 2021); O 1s at 539.9 eV in H2O gas (as given by Ozaki et al., 2016); C 1s at 290.84 eV in CH4 gas (as given by Wang and Chong, 2025); Ir 4f7/2 at 60.8 eV from the Fermi level in iridium (as given by the X-Ray Data Booklet).", "known_errors": "Our lab check was on faces of metals, clean and with atoms or small molecules. r²SCAN missed 19 measured shifts of the substrate's own top atoms by 0.07 eV on average, or 20% of their mean size (RPBE by 0.06 eV and PBEsol by 0.06 eV), and by 0.1 at most, and had the right sign in 15 of the 15 of 0.2 eV or more. It missed 34 binding energies by 0.20 eV on average, or 0.05% (RPBE by 0.26 eV and PBEsol by 0.27 eV), and by 0.7 at most. In a change of those from one species or surface to another it missed by 0.29 eV, or 23% of the changes' mean size. That met our own marks. It had no case like this one, with such a species on this sort of substrate, so these values' errors may be larger. The scale of Al is set in a metallic crystal, and carries over to other materials less well. On such scales r²SCAN's binding energies of gases were off from measurements by -0.1 to +0.1 eV for Sn, -1.2 to -0.3 eV for Ti, -1.1 to -0.3 eV for Cr, +0.3 to +0.4 eV for Fe and +0.2 to +0.9 eV for Co (at most 0.3%), and no other element was tested. A distance between such a line and another element's has that error too, and shifts between like compounds should be surer. On the molecules by which we chose the PAW files, r²SCAN's shifts differed on average from those of all-electron PySCF, whose whole core relaxes, by 0.15 eV for Al (6%; 6 molecules; 0.09 eV in the final-state part alone), 0.03 eV for O (2%; 8 molecules; 0.05 eV in the final-state part alone) and 0.05 eV for C (1%; 10 molecules; 0.03 eV in the final-state part alone). No all-electron calculation has tested the frozen core of Ir. In tests on Al, Cu or Ru, a line moved by 0.02 eV on average and 0.07 at most with the holes twice as far apart, at the same coverage (6 holes, in PBEsol); by 0.01 eV on average and 0.02 at most with a finer k-mesh (6 holes, in PBEsol); by 0.04 eV on average and 0.14 at most with a cutoff of 600 eV and exact projectors (6 holes, in r²SCAN). At the top of a tall species the holes' distance moved one by 0.11 eV. No thicker slab of a metal was tested. No shift of a surface species from a free molecule was checked against measurements, and such a one also has the error of the face's vacuum level. The lines are for this coverage, and include the field of the species in the other cells. In three PBEsol tests outside metals, a quarter of the coverage moved a line by 0.14 to 0.37 eV, or 14 to 27% of the species' change to the vacuum level. A line also depends on its structure: bonds 0.02 Å shorter moved one molecule's Hf 4f by 0.22 eV.", "substrate": {"about": "Its own lines are of a hole in a supercell of 64 atoms of the bulk crystal, at the slab's calculated lattice. The scales' crystals have lattices of their own, so even a pure metal's line can differ a little from the one that sets its scale.", "binding_energy_eV": {"Ir 4f7/2": {"r²SCAN": 60.81, "RPBE": 60.81, "PBEsol": 60.81}}, "clean_face's_work_function_eV": {"r²SCAN": 5.56, "RPBE": 5.35, "PBEsol": 5.64}, "work_function_with_the_species_in_r²SCAN_eV": 4.64}, "lines": [{"line": "Al 2p3/2", "atom": "Al1", "which_is": "Al in C4H10AlO, bonded to O and C, and to 2 Ir of the surface", "atoms_like_it_with_itself": 1, "bond_lengths_ang": {"O": [1.8], "C": [1.95], "surface Ir": [2.51, 2.54]}, "height_over_the_clean_face's_outermost_heavy_atom_ang": 2.1, "binding_energy_eV": {"r²SCAN": 72.44, "RPBE": 72.5, "PBEsol": 72.46}, "shifts": [{"from": "free AlMe2(OiPr)'s Al bonded to O and 2 C", "eV": {"r²SCAN": -1.44, "RPBE": -1.49, "PBEsol": -1.27}, "initial-state_part_in_r²SCAN_eV": 1.56, "final-state_part_in_r²SCAN_eV": -3.0}], "in_r²SCAN": {"bader_charge_without_and_with_the_hole_e": [2.21, 1.74], "species'_gain_of_bader_electrons_with_the_hole": 1.31, "correction_for_the_hole's_images_already_included_eV": -0.01}}, {"line": "O 1s", "atom": "O2", "which_is": "O in C4H10AlO, bonded to C and Al, and to Ir of the surface", "atoms_like_it_with_itself": 1, "bond_lengths_ang": {"C": [1.44], "Al": [1.8], "surface Ir": [2.13]}, "height_over_the_clean_face's_outermost_heavy_atom_ang": 2.2, "binding_energy_eV": {"r²SCAN": 530.94, "RPBE": 530.97, "PBEsol": 531.12}, "shifts": [{"from": "free AlMe2(OiPr)'s O bonded to C and Al", "eV": {"r²SCAN": -0.3, "RPBE": -0.38, "PBEsol": -0.16}, "initial-state_part_in_r²SCAN_eV": 2.54, "final-state_part_in_r²SCAN_eV": -2.84}], "in_r²SCAN": {"bader_charge_without_and_with_the_hole_e": [-1.27, -0.8], "species'_gain_of_bader_electrons_with_the_hole": 0.51, "correction_for_the_hole's_images_already_included_eV": -0.03}}, {"line": "C 1s", "atom": "C3", "which_is": "C in CH3, bonded to 3 H, and to Ir of the surface", "atoms_like_it_with_itself": 1, "bond_lengths_ang": {"H": [1.09, 1.09, 1.09], "surface Ir": [2.11]}, "height_over_the_clean_face's_outermost_heavy_atom_ang": 2.2, "binding_energy_eV": {"r²SCAN": 282.7, "RPBE": 282.81, "PBEsol": 282.82}, "shifts": [{"from": "free AlMe2(OiPr)'s C bonded to 3 H and Al", "eV": {"r²SCAN": -1.32, "RPBE": -1.41, "PBEsol": -1.21}, "initial-state_part_in_r²SCAN_eV": 1.71, "final-state_part_in_r²SCAN_eV": -3.03}], "in_r²SCAN": {"bader_charge_without_and_with_the_hole_e": [-0.18, -1.09], "species'_gain_of_bader_electrons_with_the_hole": 0.72, "correction_for_the_hole's_images_already_included_eV": -0.02}}, {"line": "C 1s", "atom": "C4", "which_is": "C in C4H10AlO, bonded to H, O and 2 C", "atoms_like_it_with_itself": 1, "bond_lengths_ang": {"H": [1.11], "O": [1.44], "C": [1.51, 1.51]}, "height_over_the_clean_face's_outermost_heavy_atom_ang": 3.0, "binding_energy_eV": {"r²SCAN": 285.67, "RPBE": 285.66, "PBEsol": 285.67}, "shifts": [{"from": "free AlMe2(OiPr)'s C bonded to H, O and 2 C", "eV": {"r²SCAN": -0.67, "RPBE": -0.78, "PBEsol": -0.63}, "initial-state_part_in_r²SCAN_eV": 1.52, "final-state_part_in_r²SCAN_eV": -2.19}], "in_r²SCAN": {"bader_charge_without_and_with_the_hole_e": [0.48, -0.57], "species'_gain_of_bader_electrons_with_the_hole": 0.48, "correction_for_the_hole's_images_already_included_eV": -0.07}}, {"line": "C 1s", "atom": "C5", "which_is": "C in C4H10AlO, bonded to 3 H and Al", "atoms_like_it_with_itself": 1, "bond_lengths_ang": {"H": [1.09, 1.09, 1.09], "Al": [1.95]}, "height_over_the_clean_face's_outermost_heavy_atom_ang": 3.8, "binding_energy_eV": {"r²SCAN": 283.04, "RPBE": 283.16, "PBEsol": 283.15}, "shifts": [{"from": "free AlMe2(OiPr)'s C bonded to 3 H and Al", "eV": {"r²SCAN": -0.98, "RPBE": -1.05, "PBEsol": -0.88}, "initial-state_part_in_r²SCAN_eV": 1.0, "final-state_part_in_r²SCAN_eV": -1.98}], "in_r²SCAN": {"bader_charge_without_and_with_the_hole_e": [-0.69, -1.36], "species'_gain_of_bader_electrons_with_the_hole": 0.52, "correction_for_the_hole's_images_already_included_eV": -0.16}}, {"line": "C 1s", "atom": "C6", "which_is": "C in C4H10AlO, bonded to 3 H and C", "atoms_like_it_with_itself": 2, "bond_lengths_ang": {"H": [1.09, 1.09, 1.1], "C": [1.51]}, "height_over_the_clean_face's_outermost_heavy_atom_ang": 3.6, "binding_energy_eV": {"r²SCAN": 284.16, "RPBE": 284.25, "PBEsol": 284.15}, "shifts": [{"from": "free AlMe2(OiPr)'s C bonded to 3 H and C", "eV": {"r²SCAN": -0.57, "RPBE": -0.66, "PBEsol": -0.53}, "initial-state_part_in_r²SCAN_eV": 1.28, "final-state_part_in_r²SCAN_eV": -1.85}], "in_r²SCAN": {"bader_charge_without_and_with_the_hole_e": [0.04, -1.08], "species'_gain_of_bader_electrons_with_the_hole": 0.41, "range_of_the_like_atoms'_initial-state_shifts_from_this_one_eV": [0.0, 0.13], "correction_for_the_hole's_images_already_included_eV": -0.14}}, {"line": "Ir 4f7/2", "atom": "Ir7", "which_is": "surface Ir bonded to 9 Ir, and to O of the species", "atoms_like_it_with_itself": 1, "bond_lengths_ang": {"Ir": "2.69 to 2.79", "species O": [2.13]}, "height_over_the_clean_face's_outermost_heavy_atom_ang": 0.1, "binding_energy_eV": {"r²SCAN": 60.75, "RPBE": 60.74, "PBEsol": 60.75}, "shifts": [{"from": "the substrate's own line", "eV": {"r²SCAN": -0.06, "RPBE": -0.07, "PBEsol": -0.06}, "initial-state_part_in_r²SCAN_eV": -0.1, "final-state_part_in_r²SCAN_eV": 0.04}], "in_r²SCAN": {"bader_charge_without_and_with_the_hole_e": [0.14, -0.02], "correction_for_the_hole's_images_already_included_eV": 0.0}}, {"line": "Ir 4f7/2", "atom": "Ir8", "which_is": "surface Ir bonded to 9 Ir, and to C of the species", "atoms_like_it_with_itself": 1, "bond_lengths_ang": {"Ir": "2.70 to 2.78", "species C": [2.11]}, "height_over_the_clean_face's_outermost_heavy_atom_ang": 0.1, "binding_energy_eV": {"r²SCAN": 60.5, "RPBE": 60.5, "PBEsol": 60.5}, "shifts": [{"from": "the substrate's own line", "eV": {"r²SCAN": -0.31, "RPBE": -0.3, "PBEsol": -0.31}, "initial-state_part_in_r²SCAN_eV": -0.42, "final-state_part_in_r²SCAN_eV": 0.11}], "in_r²SCAN": {"bader_charge_without_and_with_the_hole_e": [0.08, -0.11], "correction_for_the_hole's_images_already_included_eV": 0.0}}, {"line": "Ir 4f7/2", "atom": "Ir9", "which_is": "surface Ir bonded to 9 Ir, and to Al of the species", "atoms_like_it_with_itself": 2, "bond_lengths_ang": {"Ir": "2.68 to 2.79", "species Al": [2.54]}, "height_over_the_clean_face's_outermost_heavy_atom_ang": 0.0, "binding_energy_eV": {"r²SCAN": 60.25, "RPBE": 60.26, "PBEsol": 60.27}, "shifts": [{"from": "the substrate's own line", "eV": {"r²SCAN": -0.55, "RPBE": -0.55, "PBEsol": -0.54}, "initial-state_part_in_r²SCAN_eV": -0.64, "final-state_part_in_r²SCAN_eV": 0.09}], "in_r²SCAN": {"bader_charge_without_and_with_the_hole_e": [-0.49, -0.59], "correction_for_the_hole's_images_already_included_eV": 0.0}}], "agreement_of_the_functionals": {"shifts_whose_sign_they_agree_on": 8, "shifts_whose_sign_they_disagree_on": 0, "other_shifts_within_0.1_eV_of_zero_in_one_or_more": 1, "their_mean_span": "0.12 eV, or 18% of the shifts' mean size"}, "clean_face's_top_atoms'_binding_energies_in_r²SCAN_eV": ["Ir bonded to 9 Ir, 0.0 Å deep: 60.34", "Ir bonded to 12 Ir, 2.2 Å deep: 60.96"], "structure": {"about": "In Å, with z along the outward normal. The atoms with lines are numbered, and the rest of the species and the slab's nearest atoms follow.", "cell_ang": [[10.844, 0.0, 0.0], [-5.422, 9.391, 0.0], [0.0, 0.0, 22.0]], "atoms": ["Al1 0.00 0.00 0.00", "O2 0.00 1.79 0.09", "C3 2.82 -2.85 0.14", "C4 -0.42 2.88 0.94", "C5 -0.02 -0.95 1.70", "C6 0.81 3.59 1.47", "Ir7 0.04 1.96 -2.04", "Ir8 2.75 -2.78 -1.97", "Ir9 1.42 -0.43 -2.06", "H 2.78 -1.84 0.54", "H 3.75 -3.32 0.46", "H 1.98 -3.43 0.51", "H 0.14 -2.02 1.54", "H -0.99 -0.83 2.19", "H 0.76 -0.59 2.38", "C -1.34 2.35 2.02", "H 0.52 4.46 2.07", "H 1.43 3.94 0.64", "H 1.40 2.92 2.09", "H -0.99 3.57 0.29", "H -2.20 1.84 1.57", "H -0.82 1.66 2.68", "H -1.72 3.18 2.61", "Ir -1.37 -0.45 -2.06", "Ir -1.32 4.27 -2.11", "Ir 4.10 -0.42 -2.10", "Ir 1.38 2.69 -4.25", "Ir -1.31 2.69 -4.26", "Ir 0.04 0.34 -4.25", "Ir 2.74 0.35 -4.29", "Ir 1.41 4.29 -2.11", "Ir 1.40 -2.00 -4.26", "Ir 2.77 1.92 -2.11", "Ir 5.47 -2.78 -2.11", "Ir 1.38 -5.14 -2.11", "Ir 0.02 -2.79 -2.10", "Ir -2.70 1.92 -2.11", "Ir 2.74 -4.33 -4.26", "Ir 4.09 -2.00 -4.26"]}, "run_times": ["the ground state of a slab in VASP, in PBEsol and then RPBE and then r²SCAN (84 atoms): 2,928 s on 16 vCPUs (Intel Xeon).", "a core hole of a slab in VASP, in PBEsol and then RPBE and then r²SCAN, 9 runs (84 atoms): 1,874 to 3,444 s each on 16 vCPUs (AMD EPYC, Intel Xeon)."]}